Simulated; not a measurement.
{"material": "amorphous SiO₂/largely crystalline HfO₂ with an oxide layer of Sn, at 3.6×10¹⁴ cations/cm²", "family": "thinner and thicker dipole layers between amorphous silica and largely crystalline hafnia", "design": {"dopant": "Sn", "codopant": null, "share": 50, "cations": 4}, "added_cations_1e14_per_cm2": {"Sn": 3.63}, "method": "Learned potentials made this structure. NEP89 quenched the two films, and PET-MAD relaxed them, and then, with every mass set to 25 u, melted the middle of the stack at 5000 K, held it at 3200 K for 4.5 ps, cooled it to 1400 K in 9 ps and then to 100 K, and relaxed it. r²SCAN at 500 eV (PAW, Γ point, dipole correction) then relaxed it for up to 12 steps, towards 0.12 eV/Å. Atoms tagged 0 stayed where the potentials put them, and those tagged 2 moved as one body. The undoped stacks' and crystalline oxides' values were calculated beforehand in the DFT code, with the same PAW files. A threshold shift is the vacuum step of a blank, which is the same stack with a layer of HfO₂, less this stack's. The blank's layer has as many cations as this one. What HSE06 adds to the blank is taken from a blank with eight. No cell was tested for whether bonds still join the silica to the hafnia.", "check_against_measurements": "At this dose the method failed its check. With La, Al and Y, mean shifts from the blank were 0.165 V off, where predicting no shift gives 0.166, though the three came out in the measured order. From the stack with no layer, which wasn't the check's zero, they were 0.05 V off. The measured values were interpolated or scaled from other doses, and the other elements and quantities are unchecked at this one. No measured shift was compared for Sn.", "limits": "There is no silicon channel, gate metal or fixed charge, and the layer was put at the interface by hand. The potentials have no explicit long-range electrostatics. PET-MAD's energies favour large dipoles more than r²SCAN's do, so it probably exaggerates differences between layers. The slab's free faces can set its gap. The melt's height is fixed by an assumed volume for each oxide, which the added thickness mostly repeats.", "note": "This is one small glass. Its step scatters from glass to glass by 0.6 to 1.2 V, depending on the layer, so only the mean of many is a prediction. A state's shares are as the DFT code divides it among the atoms, and another division would give other shares.", "zero_of_the_shifts": "The blank only adds HfO₂ to HfO₂, which should shift nothing, yet its vacuum step lies 0.21 ± 0.05 V from that of the stack with no layer, for an unknown cause. So the zero of these shifts is unsure by about that much, and those from the blank were mostly more negative than the measured ones. This layer's mean shift is negative from the blank and positive from the stack with no layer, so the calculation doesn't show which way it moves a threshold.", "threshold_shift_of_all_cells_V": {"mean": -0.082, "standard_error": 0.066, "cells": 118, "mean_from_the_stack_with_no_layer": 0.111}, "r2SCAN": {"vacuum_step_hafnia_less_silica_eV": -1.558, "slab_gap_eV": 3.025, "highest_filled_state_shares": {"O": 0.93, "Si": 0.07, "Hf": 0.0, "Sn": 0.0}, "lowest_empty_state_shares": {"O": 0.59, "Si": 0.02, "Hf": 0.07, "Sn": 0.32}, "threshold_shift_V": 0.111, "largest_force_left_eV_per_angstrom": 0.056, "dopants": {"Sn": {"effective_coordination_number": 4.83, "oxygen_bond_angstrom": 2.019, "share_of_its_oxygens_on_Si": 0.36, "share_of_its_oxygens_on_Hf": 0.43}}, "Si_O_Si_bridges": 43, "oxygens_on_one_Si": 9, "O_O_bonds": 0}, "structure_from_the_learned_potentials": {"cell_angstrom": [10.5, 10.5, 28.0], "elements": "O Si O O O O Si O O O Si O O Si O O Si Si Si O O Si O O O Si Si O Si O O O Si O O Si Si O O Si O Si O Si O O O O Si Si O O Si O O Si O O Si O O O O O O O Si O O O Si O O O Hf O O O O O Hf O O Hf O O Hf O O O Hf O O O Hf O O O Hf O Hf O O O O O O O O O O O Hf O O Hf Hf Hf O O Hf O O Hf Hf Hf Hf Hf Hf Hf O O O Hf Hf Hf O O O O O O Hf O Sn O O O O O Sn Sn O O O Sn", "tags": "010010001011001101110100101100110100100110001000000100100001011101101111112212221112112212212112212111222112122222112122222121222111111121111212111111111111", "positions_angstrom": [[7.891, 5.193, 6.552], [8.211, 1.967, 11.356], [6.822, 0.282, 8.281], [1.609, 0.13, 8.232], [2.118, 1.535, 10.359], [0.536, 1.276, 6.11], [8.693, 3.921, 7.216], [8.406, 7.182, 8.253], [9.969, 9.761, 14.827], [0.491, 7.145, 8.145], [8.609, 4.751, 10.339], [8.205, 1.83, 9.785], [2.058, 3.404, 5.602], [9.74, 7.282, 9.191], [9.589, 6.084, 10.32], [6.887, 8.753, 10.238], [4.563, 2.6, 8.49], [0.761, 10.102, 13.812], [1.454, 2.391, 15.208], [7.105, 5.227, 10.765], [5.439, 8.671, 7.985], [10.074, 10.185, 10.903], [3.94, 5.146, 5.463], [1.858, 6.798, 5.872], [3.39, 8.318, 9.907], [4.308, 0.776, 6.161], [5.689, 5.748, 11.378], [0.546, 9.89, 12.201], [6.03, 9.64, 9.135], [7.02, 7.79, 6.079], [5.943, 9.821, 12.472], [4.121, 1.349, 12.146], [7.302, 1.797, 8.547], [9.844, 8.751, 10.045], [4.41, 7.724, 5.717], [0.564, 7.515, 6.549], [6.782, 8.541, 11.888], [9.622, 7.086, 5.921], [4.414, 2.258, 5.413], [3.216, 2.327, 11.194], [8.15, 8.326, 12.733], [1.221, 1.483, 9.034], [6.127, 2.892, 8.588], [3.434, 6.524, 6.199], [4.956, 4.806, 12.464], [3.928, 3.719, 7.536], [5.436, 10.142, 5.804], [4.317, 1.161, 7.753], [8.194, 6.815, 6.672], [3.628, 3.622, 5.947], [8.135, 2.38, 7.263], [0.058, 3.193, 15.402], [0.884, 2.815, 6.531], [3.536, 6.479, 7.809], [10.408, 0.841, 9.78], [1.424, 10.497, 6.61], [8.848, 4.271, 8.776], [2.868, 0.084, 5.873], [5.616, 8.594, 6.368], [8.866, 3.502, 11.427], [0.703, 9.109, 6.291], [5.872, 7.201, 12.108], [2.486, 3.429, 12.072], [5.22, 0.168, 10.135], [10.112, 3.799, 6.442], [4.124, 2.923, 9.997], [3.894, 7.042, 9.261], [1.507, 2.741, 8.047], [4.75, 5.937, 10.037], [6.591, 9.115, 15.151], [5.503, 0.662, 11.673], [1.918, 9.014, 14.252], [3.686, 6.497, 14.581], [6.612, 8.696, 18.448], [10.172, 0.684, 21.058], [8.425, 10.068, 20.771], [8.27, 0.761, 16.901], [6.673, 9.746, 22.583], [8.423, 7.344, 20.579], [8.42, 2.095, 20.571], [9.93, 4.572, 16.776], [2.714, 3.46, 14.976], [6.671, 1.813, 11.873], [4.921, 8.598, 22.16], [10.296, 6.273, 18.86], [4.959, 3.773, 16.91], [1.421, 8.6, 22.164], [1.421, 4.822, 20.773], [3.169, 8.78, 18.771], [4.921, 10.069, 20.768], [8.421, 3.346, 22.157], [1.956, 6.668, 16.696], [8.422, 4.819, 20.771], [8.518, 8.683, 16.75], [8.499, 7.437, 18.466], [3.173, 2.053, 22.527], [3.176, 7.304, 22.536], [8.436, 5.961, 17.141], [6.672, 5.933, 21.062], [3.11, 0.964, 18.9], [9.999, 10.07, 17.077], [9.977, 3.444, 18.503], [4.919, 4.821, 20.772], [6.668, 7.305, 22.531], [6.671, 2.054, 22.525], [3.206, 6.185, 18.894], [6.665, 3.464, 18.784], [4.918, 7.346, 20.576], [10.06, 6.843, 15.161], [4.919, 2.095, 20.571], [10.168, 2.052, 22.53], [1.421, 10.07, 20.771], [3.171, 0.684, 21.056], [1.418, 7.348, 20.581], [1.392, 9.302, 16.996], [8.32, 2.208, 18.38], [8.423, 8.598, 22.162], [3.258, 4.937, 17.249], [3.17, 9.746, 22.584], [1.418, 2.097, 20.574], [4.92, 3.346, 22.157], [10.173, 9.744, 22.587], [10.169, 7.302, 22.539], [1.38, 7.648, 18.444], [10.171, 5.936, 21.065], [1.376, 2.529, 18.496], [1.42, 3.348, 22.159], [6.673, 0.682, 21.056], [3.17, 5.936, 21.064], [6.586, 10.088, 16.994], [5.038, 6.288, 16.947], [3.236, 3.468, 18.716], [6.633, 0.918, 18.892], [6.682, 4.875, 17.327], [4.87, 7.611, 18.511], [4.95, 2.315, 18.437], [6.671, 4.494, 22.585], [6.639, 6.195, 18.95], [10.106, 8.759, 18.651], [8.145, 3.518, 16.738], [4.573, 8.814, 16.688], [10.171, 4.493, 22.587], [3.149, 10.239, 17.31], [3.169, 4.494, 22.587], [3.171, 4.711, 13.372], [1.397, 4.235, 17.317], [8.931, 0.562, 11.777], [1.782, 1.542, 16.666], [7.019, 6.502, 14.999], [4.922, 0.858, 16.947], [1.532, 7.142, 14.755], [8.443, 8.006, 14.711], [1.516, 5.76, 13.378], [1.291, 1.127, 14.165], [10.24, 0.952, 18.7], [5.31, 7.475, 15.188]]}, "structure_after_r2SCAN": {"cell_angstrom": [10.5, 10.5, 28.0], "elements": "O Si O O O O Si O O O Si O O Si O O Si Si Si O O Si O O O Si Si O Si O O O Si O O Si Si O O Si O Si O Si O O O O Si Si O O Si O O Si O O Si O O O O O O O Si O O O Si O O O Hf O O O O O Hf O O Hf O O Hf O O O Hf O O O Hf O O O Hf O Hf O O O O O O O O O O O Hf O O Hf Hf Hf O O Hf O O Hf Hf Hf Hf Hf Hf Hf O O O Hf Hf Hf O O O O O O Hf O Sn O O O O O Sn Sn O O O Sn", "tags": "010010001011001101110100101100110100100110001000000100100001011101101111112212221112112212212112212111222112122222112122222121222111111121111212111111111111", "positions_angstrom": [[7.891, 5.193, 6.552], [8.263, 1.974, 11.383], [6.822, 0.282, 8.281], [1.609, 0.13, 8.232], [2.133, 1.428, 10.348], [0.536, 1.276, 6.11], [8.693, 3.921, 7.216], [8.406, 7.182, 8.253], [10.382, 10.056, 14.527], [0.491, 7.145, 8.145], [8.698, 4.748, 10.338], [8.143, 1.843, 9.821], [2.058, 3.404, 5.602], [9.74, 7.282, 9.191], [9.672, 6.08, 10.311], [6.886, 8.712, 10.169], [4.563, 2.6, 8.49], [1.09, 10.257, 13.46], [1.667, 2.444, 14.762], [7.228, 5.281, 10.784], [5.439, 8.671, 7.985], [10.092, 10.209, 10.783], [3.94, 5.146, 5.463], [1.858, 6.798, 5.872], [3.472, 8.345, 9.93], [4.308, 0.776, 6.161], [5.786, 5.791, 11.27], [0.719, 9.904, 11.916], [6.03, 9.64, 9.135], [7.02, 7.79, 6.079], [6.024, 9.832, 12.408], [4.168, 1.371, 12.143], [7.302, 1.797, 8.547], [9.803, 8.782, 9.964], [4.41, 7.724, 5.717], [0.564, 7.515, 6.549], [6.834, 8.557, 11.798], [9.622, 7.086, 5.921], [4.414, 2.258, 5.413], [3.208, 2.263, 11.163], [8.275, 8.256, 12.458], [1.221, 1.483, 9.034], [6.127, 2.892, 8.588], [3.434, 6.524, 6.199], [4.986, 4.788, 12.231], [3.928, 3.719, 7.536], [5.436, 10.142, 5.804], [4.317, 1.161, 7.753], [8.194, 6.815, 6.672], [3.628, 3.622, 5.947], [8.135, 2.38, 7.263], [0.279, 3.236, 14.948], [0.884, 2.815, 6.531], [3.536, 6.479, 7.809], [10.348, 0.911, 9.687], [1.424, 10.497, 6.61], [8.848, 4.271, 8.776], [2.868, 0.084, 5.873], [5.616, 8.594, 6.368], [8.945, 3.496, 11.424], [0.703, 9.109, 6.291], [5.896, 7.226, 12.118], [2.41, 3.41, 11.92], [5.268, 0.2, 10.14], [10.112, 3.799, 6.442], [4.104, 2.898, 9.985], [3.993, 7.124, 9.194], [1.507, 2.741, 8.047], [4.973, 6.064, 9.883], [6.743, 8.806, 14.695], [5.56, 0.7, 11.67], [2.254, 9.159, 13.893], [3.725, 6.56, 14.054], [6.765, 8.477, 17.899], [10.337, 0.449, 20.482], [8.59, 9.833, 20.196], [8.411, 0.611, 16.38], [6.838, 9.511, 22.007], [8.588, 7.109, 20.003], [8.585, 1.859, 19.996], [10.135, 4.498, 16.446], [2.877, 3.633, 14.672], [6.734, 1.824, 11.944], [5.087, 8.363, 21.584], [10.436, 6.012, 18.252], [5.16, 3.557, 16.328], [1.586, 8.365, 21.588], [1.586, 4.586, 20.198], [3.334, 8.588, 18.228], [5.086, 9.834, 20.193], [8.586, 3.11, 21.582], [2.039, 6.474, 16.128], [8.587, 4.584, 20.196], [8.668, 8.573, 16.214], [8.64, 7.291, 17.918], [3.338, 1.818, 21.952], [3.341, 7.069, 21.96], [8.591, 5.894, 16.516], [6.837, 5.698, 20.487], [3.268, 0.753, 18.329], [10.173, 9.94, 16.551], [10.139, 3.234, 18.053], [5.084, 4.586, 20.197], [6.834, 7.07, 21.955], [6.836, 1.818, 21.95], [3.368, 5.992, 18.325], [6.826, 3.258, 18.199], [5.083, 7.11, 20.0], [10.26, 6.921, 14.66], [5.084, 1.86, 19.996], [10.333, 1.817, 21.955], [1.586, 9.835, 20.195], [3.336, 0.449, 20.481], [1.583, 7.112, 20.006], [1.554, 9.092, 16.494], [8.48, 2.052, 17.833], [8.588, 8.362, 21.586], [3.429, 4.695, 16.658], [3.335, 9.511, 22.008], [1.583, 1.862, 19.998], [5.085, 3.11, 21.582], [10.338, 9.509, 22.011], [10.334, 7.067, 21.964], [1.551, 7.451, 17.89], [10.336, 5.7, 20.49], [1.564, 2.342, 17.986], [1.585, 3.112, 21.584], [6.838, 0.447, 20.48], [3.335, 5.7, 20.489], [6.762, 9.916, 16.5], [5.141, 6.083, 16.358], [3.458, 3.26, 18.154], [6.792, 0.692, 18.335], [6.848, 4.7, 16.707], [4.993, 7.389, 17.948], [5.128, 2.112, 17.857], [6.836, 4.258, 22.01], [6.79, 5.965, 18.358], [10.268, 8.528, 18.12], [8.374, 3.409, 16.242], [4.707, 8.606, 16.151], [10.336, 4.258, 22.012], [3.311, 10.033, 16.736], [3.335, 4.258, 22.012], [3.152, 4.842, 12.976], [1.567, 4.101, 16.976], [9.0, 0.556, 11.748], [1.991, 1.474, 16.12], [7.062, 6.15, 14.517], [5.092, 0.65, 16.381], [1.691, 7.282, 14.277], [8.47, 7.621, 14.348], [1.585, 5.985, 12.804], [1.66, 1.296, 13.596], [10.438, 0.76, 18.156], [5.422, 7.288, 14.638]]}, "run_times": ["melt and quench of 2 cells with the learned potential PET-MAD, 64 runs (156 atoms): 2,024 to 5,084 s each on 4 vCPUs (AMD EPYC, Intel Xeon).", "r²SCAN relaxation, 128 runs (156 atoms): 91 to 918 s each on 16 vCPUs (AMD EPYC, Intel Xeon).", "HSE06 single point, 4 runs (156 atoms): 401 to 711 s each on 16 vCPUs (AMD EPYC, Intel Xeon)."]}